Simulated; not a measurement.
{"formula": "Cs2LiGdCl6", "space_group": "Fm-3m", "property": "relaxed structure and formation energy", "method": {"name": "r²SCAN+rVV10", "program": "dft"}, "notes": ["A learned potential took the relaxation's first steps, and DFT finished it. No distortion of lower symmetry was looked for, except any that an order of spins or orbitals brings, so the crystal may be unstable against one.", "The hull is built from a list of measured and predicted phases of these elements, in the same method. Most of those were relaxed by a learned potential and then loosely by DFT, which in a few left the potential's cell as it was.", "The formation energy is relative to bcc Cs, bcc Li, ferromagnetic hcp Gd and Cl₂ molecules.", "Our list of phases has no other structure of this formula, so none was compared.", "The relaxed crystal is itself among the listed phases, one from the Materials Project.", "The gap of a halide in r²SCAN+rVV10 is typically 25 to 35% too narrow, by our tests.", "r²SCAN+rVV10 can choose the wrong magnetic order, or give one to a crystal that really has none."], "caution": "Some of these results are doubtful; see the notes after them.", "structure": {"cell": {"a": 10.432}, "sites": [["Cs", "8c", 0.25, 0.25, 0.25], ["Li", "4a", 0, 0, 0], ["Gd", "4b", 0.5, 0.5, 0.5], ["Cl", "24e", 0.2458, 0, 0]], "relaxed_in": "r²SCAN+rVV10", "before_relaxation": {"source": "a calculated one from the Materials Project", "space_group": "Fm-3m", "cell": {"a": 10.671}, "sites": [["Cs", "8c", 0.25, 0.25, 0.25], ["Li", "4a", 0, 0, 0], ["Gd", "4b", 0.5, 0.5, 0.5], ["Cl", "24e", 0.2489, 0, 0]]}}, "values": {"formation_energy_eV_per_atom": -2.514, "energy_above_hull_meV_per_atom": 0, "cohesive_energy_eV_per_atom": 4.05, "band_gap_eV": 4.27, "gap_is_direct": true, "least_direct_gap_eV": 4.27, "density_g_per_cm3": 3.76, "volume_Å3_per_atom": 28.38, "magnetic_order": "ferromagnetic", "kind_of_order_is_decided_in_this_method": false, "net_moment_μB_per_formula_unit": 7.0, "dimensions_of_bonding": 3, "is_polar": false, "nearest_neighbours_Å": {"Li–Cl": 2.56, "Gd–Cl": 2.65, "Cs–Cl": 3.69}, "neighbours": {"Cs": "12 Cl at 3.69 Å [CsCl₁₂ cuboctahedron]", "Li": "6 Cl at 2.56 Å [LiCl₆ octahedron]", "Gd": "6 Cl at 2.65 Å [GdCl₆ octahedron]", "Cl": "1 Li at 2.56 Å, 1 Gd at 2.65 Å and 4 Cs at 3.69 Å"}, "lowest_mixture_of_other_formulas": [{"formula": "Cs2GdCl5", "space_group": "Pnma", "share_of_atoms": 0.8, "formation_energy_eV_per_atom": -2.577, "structure_is_from": "the Materials Project"}, {"formula": "LiCl", "space_group": "Fm-3m", "share_of_atoms": 0.2, "formation_energy_eV_per_atom": -2.126, "structure_is_from": "the Materials Project"}], "energy_above_that_mixture_meV_per_atom": -27}, "notes_on_the_results": {"notes": ["Another state ties with parallel spins, which are shown by convention.", "Through its 6 Cl, Li shares corners with 6 Gd. Through its 6 Cl, Gd shares corners with 6 Li. That count leaves out Cs.", "The magnetic order is undecided, since the lowest states are too close to rank with confidence. The spins lie 7.4 Å or more apart and hardly couple, so they would be paramagnetic at all but the lowest temperatures.", "The band gap is direct, at Γ. Both edges of the gap belong to the minority spin."], "on_the_method": {"known_error": "On compounds with a large volume per atom in our tests, it missed measured formation enthalpies by 0.06 eV per atom and volumes by 1.7% on average. Its competing phases and elements may have used any of our builds. Put on one zero, their energies agreed within 0.13 meV per atom in nine of ten, but about one magnetic run in fifty ended in another state."}}, "run_times": {"relaxation_and_ground_state": ["r²SCAN+rVV10 single point, 7 runs (spin-polarised): from 7 s (10 atoms, 3×3×3 k-mesh, light settings) to 16 s (20 atoms, 16 k-points, light settings) on 4 vCPUs, summing to 84 s.", "r²SCAN+rVV10 single point (20 atoms, 64 k-points, spin-polarised): 9 s on 16 vCPUs (AMD EPYC).", "r²SCAN+rVV10 relaxation (10 atoms, 3×3×3 k-mesh, spin-polarised, 5 steps): 15 s on 4 vCPUs (AMD EPYC).", "r²SCAN+rVV10 single point with band energies (10 atoms, 128 k-points, bands at 20 k-points, spin-polarised): 8 s on 16 vCPUs (AMD EPYC).", "r²SCAN+rVV10 single point with band energies (10 atoms, 128 k-points, bands at 2 k-points, spin-polarised): 21 s on 4 vCPUs (Intel Xeon).", "Together these used 13 vCPU-minutes."]}}